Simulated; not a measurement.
{"formula": "Fe5Co6Si", "space_group": "Immm", "property": "magnetic moments under pressure", "method": {"name": "r²SCAN, from cells of slightly less and more volume with the shape and atoms relaxed, at 0 K", "program": "dft", "known_error": "In our tests of r²SCAN on three strongly magnetic metals, the net moment's fall with pressure was within 12% of the measured one in two of them, but three times too small in YFe₂, and in 29 crystals whose d ln m/d ln V was 1 or more, another meta-GGA found no magnetic order in half, and typically differed by a factor of two in the rest."}, "notes": ["The remaining notes are on the crystal's structure and ground state.", "r²SCAN puts the magnetic metals Cr, Fe and Co too low in energy beside many of their compounds, so one that has been made can seem unstable, most of all where that element is among its competing phases.", "r²SCAN can give a metal moments that are too large, or that the real one lacks, and can choose the wrong order."], "values": {"log_moment_slope_with_log_volume": 0.4, "hydrostatic_bulk_modulus_GPa": 202}, "structure": {"cell": {"a": 3.999, "b": 5.653, "c": 12.004}, "sites": [["Fe", "2a", 0, 0, 0], ["Fe", "4i", 0, 0, 0.3333], ["Fe", "4j", 0.5, 0, 0.1668], ["Co", "4h", 0, 0.2485, 0.5], ["Co", "8l", 0, 0.2503, 0.1664], ["Si", "2d", 0.5, 0, 0.5]], "relaxed_in": "r²SCAN", "starting_structure": "a calculated one from the Alexandria database"}, "ground_state": {"method": "r²SCAN", "program": "dft", "energy_above_hull_meV_per_atom": 13, "magnetic_order": "ferromagnetic"}, "notes_on_the_results": {"notes": ["With 2% less and more volume (steps of 0.02 in ln V), and the shape and atoms relaxed, in the same magnetic order, the pressure changes by +4.23 and −3.87 GPa, which is a bulk modulus of 202 GPa. Each 1% of volume changes a by 0.33%, b by 0.34% and c by 0.33%.", "The integral of the spin density's size, which is 2.34 μB per atom, changes by −0.82% when squeezed and by +0.79% when stretched, so d ln m/d ln V is 0.40. The net moment changes by −0.155 and +0.141 μB per formula unit."]}, "run_times": {"this_property": ["r²SCAN relaxation in a fixed cell, 6 runs (12 atoms, 648 k-points, spin-polarised): from 18 s (1 step) to 33 s (3 steps) on 16 vCPUs (AMD EPYC), summing to 2.7 min."]}}